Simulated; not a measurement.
{"formula": "Lu2Ti0.7Sn1.3O7", "space_group": "Fd-3m", "property": "random alloy", "of": {"alloy": "Lu2(Ti1-xSnx)2O7", "x": 0.65}, "method": {"name": "r²SCAN on a special quasirandom cell of 110 atoms, at 0 K and without the entropy of mixing; the gap is HSE06's without spin–orbit coupling, self-consistent on one k-point, plus what a dense mesh adds in the end members, and with degenerate band edges averaged", "program": "The DFT code, and icet 4.0 for the arrangement", "known_error": "In our tests on seven alloys with a gap and no moments, whose interaction parameters were between 0 and 0.25 eV, those lay 0.03 eV from measured or fitted values on average, usually above."}, "notes": ["In our tests two codes' mixing energies differed by up to 1.3 meV per atom, which here would be 0.03 eV in the interaction parameter.", "The distances are means over each shared site's 6 nearest atoms."], "values": {"band_gap_eV": null, "end_members_gaps_in_this_structure_eV": {"Lu2Ti2O7": 4.32, "Lu2Sn2O7": 4.42}, "mixing_energy_meV_per_atom": 3.9, "interaction_parameter_eV_per_shared_site": 0.094, "formation_energy_eV_per_atom": -3.07, "density_g_per_cm3": 8.11, "volume_Å3_per_atom": 12.09, "volume_above_vegards_law_percent": 0.4, "mean_nearest_neighbour_distances_Å": {"Ti–O": 1.96, "Sn–O": 2.04}}, "structure": {"origin_choice": 2, "cell": {"a": 10.209}, "sites": [["Lu", "16c", 0, 0, 0], [{"Ti": 0.35, "Sn": 0.65}, "16d", 0.5, 0.5, 0.5], ["O", "8a", 0.125, 0.125, 0.125], ["O", "48f", 0.4137, 0.125, 0.125]], "relaxed_in": "r²SCAN", "starting_structure": "one between the relaxed Lu2Ti2O7 and Lu2Sn2O7, both begun in the structure of Lu2Ti2O7, which is a calculated one from the Materials Project"}, "ground_state": {"method": "r²SCAN", "program": "dft", "energy_above_hull_meV_per_atom": 11}, "notes_on_the_results": {"notes": ["Its gap in HSE06 has no value. Taken as they stand, this cell's levels give 4.76 eV, but that is 0.4 eV above the line between the end members' gaps, and so small a cell probably lacks the clusters that would narrow it.", "Among measured and predicted phases the hull is of Lu2Sn2O7 (Fd-3m) and Lu2Ti2O7 (P2_1), and lies 7 meV per atom below the end members in this structure, from which the mixing energy is taken.", "The structure is the supercell's average, in Lu2Ti2O7's symmetry, and the atoms lie up to 0.75 Å from its sites. A learned potential took the relaxation's first steps, and DFT finished it.", "The formation energy is relative to hcp Lu (ferromagnetic in r²SCAN, unlike the real metal; the moments lower that metal by about 25 meV per Lu atom), grey Sn, ω-Ti (lower in r²SCAN than its usual form) and O₂ molecules."]}, "run_times": {"this_property": ["r²SCAN single point (22 atoms, 4×4×4 k-mesh, spin-polarised): 3 s on one H100 GPU.", "r²SCAN single point (22 atoms, 6×6×6 k-mesh): 14 s on 4 vCPUs (Intel Xeon 6975P-C).", "r²SCAN relaxation (22 atoms, 4×4×4 k-mesh, 5 steps): 19 s on 4 vCPUs (Intel Xeon Platinum 8488C).", "r²SCAN single point with band energies, 2 runs (22 atoms, 4×4×4 k-mesh): 11 s (bands at 5 k-points) and 12 s (bands at 20 k-points) on 4 vCPUs.", "The learned potential PET-MAD, first guess at the structure, which DFT may not use (22 atoms): 17 s on 4 vCPUs (AMD EPYC).", "r²SCAN single point, 5 runs (22 atoms): from 11 s (5×5×5 k-mesh) to 23 s (40 k-points) on 4 vCPUs (Intel Xeon), summing to 95 s.", "r²SCAN relaxation, 3 runs (22 atoms): from 11 s (3×3×3 k-mesh, 2 steps) to 18 s (4×4×4 k-mesh, 4 steps) on 4 vCPUs (Intel Xeon), summing to 45 s.", "r²SCAN relaxation (110 atoms, 2×2×2 k-mesh, 7 steps): 3.7 min on 16 vCPUs (Intel Xeon).", "r²SCAN single point with band energies, 4 runs (22 atoms): from 10 s (5 k-points, bands at 3 k-points) to 19 s (4×4×4 k-mesh, bands at 20 k-points) on 4 vCPUs (Intel Xeon), summing to 53 s.", "r²SCAN single point with band energies (110 atoms, 1 k-point, bands at 16 k-points): 3.0 min on 16 vCPUs (Intel Xeon).", "The learned potential PET-MAD, relaxations of the shaken end members, with the choice of their supercell (110 atoms): 51 s on 4 vCPUs (Intel Xeon).", "HSE06 single point with band energies, 4 runs (22 atoms, bands at 3 k-points): from 25 s (3×3×3 k-mesh) to 59 s (5 k-points) on 16 vCPUs (Intel Xeon), summing to 2.8 min.", "icet and the learned potential PET-MAD, search for a special quasirandom structure, and its relaxation to start DFT from (110 atoms): 86 s on 4 vCPUs (AMD EPYC).", "r²SCAN+SOC single point with band energies, 2 runs (22 atoms, 5 k-points, bands at 3 k-points): 25 to 28 s each on 4 vCPUs (Intel Xeon).", "HSE06 single point with unfolded bands (110 atoms, 1 k-point, bands at 3 k-points): 45 min on 16 vCPUs (Intel Xeon).", "Together these used 15 vCPU-hours and 3 s of an H100.", "Its runs, timed or not, include those on its pure end members."]}}